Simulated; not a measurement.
{"formula": "V3Rh2Pt3", "space_group": "Immm", "property": "magnetocrystalline anisotropy and orbital moments", "method": {"name": "r²SCAN with spin–orbit coupling, in the projected form, by second variation, summed by tetrahedra, without the spins' canting", "program": "dft", "known_error": "On 20 ferromagnetic metals in our tests, given their measured structures and orders, it had the measured easy direction for 16 and the anisotropy constant within a factor of two for 10, but another order can reverse its sign. r²SCAN has no unique form for spins that can tilt. On 60 random magnets with small cells, in the DFT code but with smearing, older PAW data and coarser k-meshes, the spin–orbit part in its multicollinear form, which we trust less, differed from the projected form's by a median of 21%, and had the other sign for 6."}, "notes": ["With so heavy an element, second variation can be a third off a self-consistent result.", "The anisotropy is for 0 K, and includes the dipolar energy. We haven't tested the orbital moments against measurements.", "The remaining notes are on the crystal's structure and ground state.", "r²SCAN can give a metal moments that are too large, or that the real one lacks, and can choose the wrong order.", "r²SCAN's large moments on V made several metals' volumes over 5% too large in our tests."], "structure": {"cell": {"a": 3.803, "b": 3.881, "c": 15.369}, "sites": [["V", "2a", 0, 0, 0], ["V", "4j", 0.5, 0, 0.365], ["Rh", "4i", 0, 0, 0.2527], ["Pt", "2c", 0.5, 0.5, 0], ["Pt", "4j", 0.5, 0, 0.1221]], "relaxed_in": "r²SCAN", "starting_structure": "a calculated one from the Alexandria database"}, "values": {"anisotropy_constant_MJ_per_m3": 1.09, "anisotropy_energy_meV_per_magnetic_atom": 0.26, "easy_axis": "[0.23 1 −0.28]", "hard_axis": "[−0.09 1 0.23]", "direction_is_clear_of_the_k_point_error": true, "orbital_moments_μB": {"spins along [0.23 1 −0.28]": {"V1": 0.038, "V2": 0.005, "Rh": -0.001, "Pt1": -0.002, "Pt2": 0.003}, "spins along [1 −0.05 0.04]": {"V1": 0.02, "V2": 0.003, "Rh": 0.003, "Pt1": 0.005, "Pt2": 0.001}}}, "ground_state": {"method": "r²SCAN", "program": "dft", "energy_above_hull_meV_per_atom": 34, "magnetic_order": "antiferromagnetic"}, "notes_on_the_results": {"notes": ["In the calculated order, spins are opposed in half of the V1–V2 pairs at 2.84 Å and in all of the V1–V1 pairs at 3.80 Å. An element's sites are numbered as they come in the structure. The real crystal's pattern can be another.", "Spin–orbit coupling is added to the collinear state by second variation. In r²SCAN the spin moments within atomic spheres are V1 ±1.63, V2 ±0.96, Rh ±0.05 μB.", "The easiest direction is [0.23 1 −0.28]. Spins along [1 −0.05 0.04] cost 0.257 meV per magnetic atom more, and along [−0.09 1 0.23], the hardest, 0.954. The barrier between the first two is K = 1.09 MJ/m³, to within about 0.07 from the k-points and how they are summed. The order has less symmetry than the crystal, and this is for the domain whose spins are reversed by the shortest step along [1 −1 1] and kept by that along [111].", "In meV per magnetic atom, the energy along [1 −0.05 0.04] less that along [0.23 1 −0.28] is made of +0.228 from spin–orbit coupling in second variation with smearing, +0.035 from removing the smearing and −0.006 from the dipolar fields between the atoms (without a sample's shape). Half the change in each element's spin–orbit energy is V +0.016, Rh +0.080, Pt +0.122. That splits what two elements cause together equally between them, and would add up to the first part if second order were exact.", "Orbital moments are means over a site's atoms, projected on orthogonalised (Löwdin) atomic orbitals, in second variation, and positive where parallel to the atom's spin.", "The dipolar part is summed over the spin density of the run without spin–orbit coupling. It leaves out each atom's field on itself, taking an atom to be all the points that lie nearest to it. With touching spheres as the atoms, it would be −0.007 meV per magnetic atom, in place of −0.006.", "In its projected form, r²SCAN sees the spin density only along the direction that is being tested, so a tilt of the spins away from that direction has no exchange field. Symmetry lets the spins cant when they lie along some of these directions. The projected form leaves out the energy of that canting, which can exceed the whole anisotropy, and reverse its sign.", "The finest k-mesh has 5,292 points. The directions' energies are summed on it by tetrahedra, which have no smearing but converge more slowly with the k-mesh. The density, the spin and orbital moments and the elements' shares have a Gaussian smearing of 0.1 eV. The PAW data and the cutoff, of 627 eV, are the defaults of the DFT code."]}, "run_times": {"this_property": ["r²SCAN single point (16 atoms, 196 k-points, spin-polarised): 42 s on 16 vCPUs (Intel Xeon).", "NumPy and SciPy, dipolar sum over the spin density: 5 s on 16 vCPUs (Intel Xeon).", "r²SCAN single point with force-theorem magnetic anisotropy, continued from the converged state, 2 runs (16 atoms, 196 k-points, spin-polarised): 14 min (1,568-point k-mesh for the non-self-consistent bands) and 38 min (5,292-point k-mesh for the non-self-consistent bands) on 16 vCPUs (Intel Xeon).", "Together these used 14 vCPU-hours."]}}